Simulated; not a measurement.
{"formula": "CaB6", "space_group": "Pm-3m", "property": "relaxed structure and ground state", "method": {"name": "AM05", "program": "VASP 6.6.1", "in_general": "The crystal is relaxed with density functional theory in VASP, a plane-wave PAW code, using AM05, a GGA functional, with spin. DFT starts from a learned potential's guess (PET-MAD or PET-OMat) where that lies near the starting structure, and from the starting structure too where the guess goes far. A few collinear magnetic orders are tried wherever a moment survives, and the relaxation keeps the starting symmetry unless such an order lowers it. All this is at 0 K, for perfectly ordered crystals, without zero-point energy, spin–orbit coupling, a Hubbard U or long-range dispersion forces. VASP gives the energies, forces and stresses, and our own optimiser moves the atoms and the cell, with the stress corrected for the finite cutoff."}, "structure": {"cell": {"a": 4.128}, "sites": [["Ca", "1a", 0, 0, 0], ["B", "6f", 0.2015, 0.5, 0.5]], "relaxed_in": "AM05", "starting_structure": "a measured one from the Crystallography Open Database", "before_relaxation": {"space_group": "Pm-3m", "cell": {"a": 4.15}, "sites": [["Ca", "1a", 0, 0, 0], ["B", "6f", 0.2, 0.5, 0.5]]}}, "values": {"volume_Å3_per_atom": 10.05, "density_g_per_cm3": 2.48, "formation_energy_eV_per_atom": -0.376, "band_gap_eV": 0.0, "magnetic_order": "none"}, "measured": ["Measured at an unlisted temperature: a = 4.150 Å (Zeitschrift für Physikalische Chemie, Abteilung B: Chemie der Elementarprozesse, Aufbau der Materie 19, 314, 1932; COD 1010302). Cells that old were often given in kX units, and so may be 0.2% too short. The relaxed volume is 1.6% smaller. In the measured cell, the relaxed fractional coordinates put every atom within 0.01 Å of its measured place."], "notes_on_the_results": {"notes": ["Relaxed CaB₆: space group Pm-3m, 7 atoms in the primitive cell, 10.05 Å³ per atom, 2.48 g/cm³", "Neighbours: Ca has 24 B at 3.03 Å. B has 5 B (1 at 1.66 and 4 at 1.74 Å) and 4 Ca at 3.03 Å.", "Formation energy: −0.376 eV per atom, from fcc Ca (space group Fm-3m) and α-rhombohedral B (space group R-3m).", "Magnetism: no moments survive from a start with parallel spins.", "Band gap (AM05): none, as the valence and conduction bands overlap, by at least 0.06 eV. The density of states at the Fermi level, averaged over about 0.1 eV, is 0.03 per eV per atom."]}, "run_times": {"this_calculation": ["VASP, AM05 single point, 2 runs (7 atoms): 9 s (5×5×5 k-mesh, spin-polarised, light settings) and 13 s (7×7×7 k-mesh) on 16 vCPUs (AMD EPYC).", "The learned potential PET-OMat, finite-difference Hessian to precondition DFT's relaxation (7 atoms): 12 s on 4 vCPUs (Intel Xeon).", "VASP, AM05 relaxation (7 atoms, 7×7×7 k-mesh, 3 steps): 22 s on 16 vCPUs (Intel Xeon).", "VASP, AM05 single point with band energies (7 atoms, 7×7×7 k-mesh, bands at 320 k-points): 33 s on 16 vCPUs (AMD EPYC).", "Together these used 21 vCPU-minutes."]}}